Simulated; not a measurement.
{"formula": "BaH2I", "space_group": "Fmmm", "property": "band gap", "method": {"name": "HSE06, without phonons or spin–orbit coupling, but for the values that name the coupling", "program": "dft", "known_error": "In our tests on 150 semiconductors to which it gave 1 to 4 eV, HSE06 missed the measured gap by 0.3 eV on average, and was up to about 1 eV too narrow in ionic ones."}, "notes": ["HSE06's band edges were sought on its k-mesh, at points where the ground state's bands lie at or near their edges, and where its own levels pointed to a narrower gap. So a place that symmetry doesn't fix is usually taken from those bands, and is only rough.", "The change that spin–orbit coupling makes to the gap is from HSE06 made self-consistent with it.", "In our tests on 16 gaps under 4 eV, HSE06 with the coupling was 0.2 eV narrower than measured on average, and it can be 1 eV narrower in an ionic crystal.", "Coordinates of k are in the reciprocal axes of the conventional cell."], "structure": {"cell": {"a": 6.484, "b": 6.503, "c": 19.403}, "sites": [["Ba", "8i", 0, 0, 0.1797], ["H", "8f", 0.25, 0.25, 0.25], ["H", "8g", 0.0578, 0, 0], ["I", "8i", 0, 0, 0.3936]], "relaxed_in": "r²SCAN+rVV10", "starting_structure": "a calculated one from the Alexandria database"}, "values": {"band_gap_eV": 3.9, "gap_type": "indirect", "valence_top_at": "near k = (0, 0.22, 1)", "conduction_bottom_at": "Γ", "least_direct_gap_eV": 3.99, "least_direct_gap_at": "zone-boundary point k = (0, 0, 1)", "band_gap_with_spin_orbit_eV": 3.82, "least_direct_gap_with_spin_orbit_eV": 3.89}, "ground_state": {"method": "r²SCAN+rVV10", "program": "dft", "energy_above_hull_meV_per_atom": 31, "band_gap_eV": 3.38, "band_gap_with_spin_orbit_eV": 3.31, "magnetic_order": "none"}, "notes_on_the_results": {"notes": ["The remaining notes are on the crystal's structure and ground state.", "The crystal's relaxation began in space group Cm with 8 atoms in the primitive cell, and ended within 0.03 Å of the higher symmetry of space group Fmmm."]}, "run_times": {"this_property": ["HSE06 single point with band energies, 2 runs (8 atoms, 30 k-points): 8 s (bands at 1 k-point) and 8 s (bands at 2 k-points) on 16 vCPUs.", "HSE06+SOC single point with band energies (8 atoms, 30 k-points, bands at 2 k-points): 37 s on 16 vCPUs (AMD EPYC).", "Together these used 14 vCPU-minutes."]}}